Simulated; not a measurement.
{"formula": "Ti3MnFe2", "space_group": "P4/mmm", "property": "magnetic ground state among collinear orders", "method": {"name": "r²SCAN", "program": "dft", "known_error": "On metals of V to Ni other than oxides and halides in our tests, it told rightly whether a magnet has a net moment or is an antiferromagnet in 82 of 96, made strong magnets' net moments 14% too large on average, and gave moments to 13 of 22 that have no magnetic order. Its competing phases and elements may have used any of our builds. Put on one zero, their energies agreed within 0.13 meV per atom in nine of ten, but about one magnetic run in fifty ended in another state."}, "notes": ["The moments are spins alone, and a site's is that within a sphere whose radius is about 0.4 of its atom's shortest bond.", "A label such as Ti1 counts that element's sites, in the structure's order.", "Moments that are too large can reverse the polarisation's sign, as they do in iron.", "r²SCAN puts the magnetic metals Cr, Fe and Co too low in energy beside many of their compounds, so one that has been made can seem unstable, most of all where that element is among its competing phases.", "In our tests r²SCAN made most magnetic metals' net moments too large, a few by over half. A weak moment can be several times too large, and even a large one may not be real."], "caution": "Some of these results are doubtful; see the notes after them.", "values": {"magnetic_order": "ferromagnetic", "kind_of_order_is_decided_in_this_method": true, "net_moment_μB_per_formula_unit": 0.62, "magnetisation_T": 0.093, "site_moments_μB": {"Ti1": -0.21, "Ti2": -0.4, "Mn": 1.38, "Fe": 0.35}, "spin_polarisation_at_fermi_level_percent": -53, "list_of_orders": [{"order": "parallel spins", "energy_meV_per_magnetic_atom": 0}, {"order": "spins opposed in none of the Mn–Mn pairs at 2.95 Å and all at 8.90 Å", "energy_meV_per_magnetic_atom": 10.3}, {"order": "spins opposed in 1/4 of the Mn–Mn pairs at 2.95 Å and none at 8.90 Å (0.9 μB on Mn)", "energy_meV_per_magnetic_atom": 69}, {"order": "spins opposed in half of the Mn–Mn pairs at 2.95 Å and none at 8.90 Å (0.7 μB on Mn)", "energy_meV_per_magnetic_atom": 89}]}, "structure": {"cell": {"a": 2.95, "c": 8.902}, "sites": [["Ti", "1a", 0, 0, 0], ["Ti", "2g", 0, 0, 0.3309], ["Mn", "1d", 0.5, 0.5, 0.5], ["Fe", "2h", 0.5, 0.5, 0.1638]], "relaxed_in": "r²SCAN", "starting_structure": "a calculated one from the Alexandria database"}, "ground_state": {"method": "r²SCAN", "program": "dft", "energy_above_hull_meV_per_atom": 10}, "notes_on_the_results": {"notes": ["By their coarse meshes of k-points, the list's energies can be several meV off.", "The polarisation is averaged over about 0.1 eV, and is negative since it favours the minority spin.", "The opposed moments on Ti are too small to count in the order's name, and over 0.5 μB they would make it ferrimagnetic.", "This is the lowest state found from 21 collinear starts. The list's distances and energies, per Mn, are from rougher runs with fewer k-points, on the structure relaxed from parallel spins. With the two compared states relaxed and with the full k-points, the best other state lies 6.4 meV per Mn higher. The list leaves out further states, from +92 up."]}}